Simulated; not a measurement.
{"formula": "SrAl2Si2", "space_group": "P-3m1", "property": "surface energy and work function", "of": {"face": "(1 0 -1 0)", "termination": "half a plane of Sr, with AlSi at 1.21 Å beneath it as cut"}, "method": {"name": "r²SCAN on a slab", "program": "dft", "known_error": "In our r²SCAN tests, work functions were 0.2 eV too low on average and up to 0.7 (37 faces of 16 crystals), and five elements' mean surface energies within 21% of measurement; compounds' are untested."}, "notes": ["Those differ slightly, which adds to the error of any difference between the runs, and can by itself fail a check.", "The surface stress is rough: in our test on one face of a metal, it went from 0.8 to 1.9 N/m with the mesh and the thickness.", "The cut leaves half of one plane on each side, and a face that ends in a whole plane can have very different values.", "The cut breaks 9.6 Sr–Al (3.70 Å), 9.6 Sr–Si (3.18 Å) and 6.4 Al–Si (2.53 Å) bonds per nm², besides 3.2 Al–Al (3.05 Å) contacts, for the two new faces together.", "The slab is bare and stoichiometric. A learned potential (PET-OMat) chose its cut and starting positions, from which r²SCAN relaxed it. A reconstruction may have been missed, and no other thickness was tried."], "caution": "The crystal's structure or ground state is in some doubt; see the notes after the results.", "values": {"surface_energy_J_per_m2": 0.93, "work_function_eV": 2.53, "tensile_surface_stress_averaged_over_directions_N_per_m": 0.2, "outer_atoms_move_out_from_slab_middle_A": {"Sr": -0.11}}, "structure": {"cell": {"a": 4.191, "c": 7.443}, "sites": [["Sr", "1a", 0, 0, 0], ["Al", "2d", "1/3", "2/3", 0.3755], ["Si", "2d", "1/3", "2/3", 0.7226]], "relaxed_in": "r²SCAN", "starting_structure": "a calculated one from the Materials Project", "slab": {"atoms": 40, "thickness_A": 14.5, "surface_cell": {"a": 7.44, "b": 8.38, "gamma": 90.0}}}, "ground_state": {"method": "r²SCAN", "program": "dft", "energy_above_hull_meV_per_atom": 0, "magnetic_order": "none"}, "notes_on_the_results": {"notes": ["Another cut of this face gives 1.12 J/m², as the mean of its two sides.", "The remaining notes are on the crystal's structure and ground state.", "Learned potentials relaxed some other structures of this formula and put them higher, and DFT didn't calculate them, so one may still be lower."]}, "run_times": {"this_property": ["The learned potential PET-OMat, first guess at the structure, which DFT may not use (5 atoms): 7 s on 4 vCPUs (AMD EPYC).", "The learned potential PET-OMat, screening and relaxations of candidate slabs, 3 runs (at most 112 atoms): from 23 s (1 face) to 2.4 min (12 faces) on 16 vCPUs (Intel Xeon), summing to 3.3 min.", "r²SCAN relaxation in a fixed cell, 5 runs (cell with vacuum): from 7 s (10 atoms, 81 k-points, 4 steps) to 36 s (25 atoms, 45 k-points, 5 steps) on 16 vCPUs (AMD EPYC), summing to 2.0 min.", "r²SCAN single point, 5 runs: from 22 s (10 atoms, 1,008 k-points) to 50 s (25 atoms, 91 k-points, cell with vacuum) on 16 vCPUs, summing to 2.9 min.", "r²SCAN single point, 4 runs: from 14 s (5 atoms, 1,521 k-points) to 57 s (5 atoms, 1,872 k-points) on 4 vCPUs (AMD EPYC), summing to 2.3 min.", "r²SCAN single point (20 atoms, 104 k-points, cell with vacuum): 27 s on 16 vCPUs (AMD EPYC).", "Together these used 2.5 vCPU-hours.", "These runs were for 5 cuts of its faces together."]}}